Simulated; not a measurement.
{"formula": "Ta2NbMn9", "space_group": "P1", "property": "magnetic moments under pressure", "method": {"name": "r²SCAN, from cells of slightly less and more volume with the shape and atoms relaxed, at 0 K", "program": "dft", "known_error": "In our tests of r²SCAN on three strongly magnetic metals, the net moment's fall with pressure was within 12% of the measured one in two of them, but three times too small in YFe₂, and in 29 crystals whose d ln m/d ln V was 1 or more, another meta-GGA found no magnetic order in half, and typically differed by a factor of two in the rest."}, "notes": ["r²SCAN can give V, Cr or Mn moments that are too large, or that the real metal lacks, and may then make it far too soft. In one test, on ten metals in which a third or more of the atoms were of those elements and had at least 1 μB, three bulk moduli were 24 to 43% below the measured ones, and the rest within 18%.", "The values leave out spin–orbit coupling.", "The remaining notes are on the crystal's structure and ground state.", "A non-collinear magnetic order, of which none was calculated, may be lower.", "r²SCAN can give a metal moments that are too large, or that the real one lacks, and can choose the wrong order.", "r²SCAN's large moments on Mn made several metals' volumes over 5% too large in our tests."], "caution": "The crystal's structure or ground state is in some doubt; see the notes after the results.", "values": {"log_moment_slope_with_log_volume": 1.94, "hydrostatic_bulk_modulus_GPa": 100}, "structure": {"cell": {"a": 4.915, "b": 4.927, "c": 8.031, "alpha": 90.08, "beta": 90.26, "gamma": 119.76}, "sites": [["Ta", "1a", 0, 0, 0], ["Ta", "1a", 0.3318, 0.6674, 0.1328], ["Nb", "1a", 0.3385, 0.6644, 0.5013], ["Mn", "1a", 0.0015, 0.0044, 0.6266], ["Mn", "1a", 0.3367, 0.182, 0.3108], ["Mn", "1a", 0.4734, 0.5274, 0.8128], ["Mn", "1a", 0.4845, 0.0113, 0.8169], ["Mn", "1a", 0.6618, 0.3263, 0.5645], ["Mn", "1a", 0.6621, 0.3389, 0.0637], ["Mn", "1a", 0.842, 0.1815, 0.3096], ["Mn", "1a", 0.8548, 0.7044, 0.3159], ["Mn", "1a", 0.988, 0.5169, 0.8154]], "relaxed_in": "r²SCAN", "starting_structure": "a calculated one, made by putting other elements into a structure from the Materials Project or the Crystallography Open Database and relaxing it with the learned potential PET-OMat"}, "ground_state": {"method": "r²SCAN", "program": "dft", "energy_above_hull_meV_per_atom": 46, "magnetic_order": "ferrimagnetic", "kind_of_order_is_decided_in_this_method": false}, "notes_on_the_results": {"notes": ["With 2% less and more volume (steps of 0.02 in ln V), and the shape and atoms relaxed, in the same magnetic order, the pressure changes by +2.08 and −1.92 GPa, which is a bulk modulus of 100 GPa. Each 1% of volume changes a by 0.33%, b by 0.35% and c by 0.33%, and the angles too.", "The integral of the spin density's size, which is 2.36 μB per atom, changes by −4.00% when squeezed and by +3.77% when stretched, so d ln m/d ln V is 1.94. The net moment changes by +0.051 and −0.063 μB per formula unit.", "The remaining notes are on the crystal's structure and ground state.", "The crystal's relaxation began in space group P3m1 with 12 atoms in the primitive cell, and didn't keep that symmetry.", "The magnetic order is undecided, since the lowest states are too close to rank with confidence."]}, "run_times": {"this_property": ["r²SCAN relaxation in a fixed cell, 9 runs (12 atoms, 540 k-points, spin-polarised): from 5.1 min (3 steps) to 11 min (7 steps) on 16 vCPUs, summing to 76 min."]}}